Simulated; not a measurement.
{"material": "LaScO₃/PbZr₀.₅Hf₀.₅O₃ on PbZr₀.₅Hf₀.₅O₃(001)", "family": "junctions of perovskite oxides", "design": {"substrate": "PbZr0.5Hf0.5O3", "face": "001", "first": "LaScO3", "second": "PbZr0.5Hf0.5O3"}, "junction": "LaScO₃/PbZr₀.₅Hf₀.₅O₃ on PbZr₀.₅Hf₀.₅O₃(001)", "structure": "perovskite", "substrate": "PbZr₀.₅Hf₀.₅O₃", "face": "(001)", "method": {"program": "dft", "version": "0.2.0 for most permittivities and relaxations of superlattices", "settings": "PAW at 520 eV. Each layer is relaxed in r²SCAN as a strained bulk crystal. Its band edges are those of a dielectric-dependent hybrid, which is PBE0 with its share of exact exchange set once to the inverse of the layer's electronic permittivity in r²SCAN. r²SCAN adds the shifts from a finer k-mesh and from spin–orbit coupling. The potentials at the atoms of an r²SCAN superlattice line up the two layers, whose middles are held while the interfaces relax, and the barriers are the mean of its two interfaces'."}, "check_against_measurements": {"summary": "The barrier for holes was compared with five measured junctions (Schafranek et al., 2011; Treske et al., 2015; Baniecki et al., 2017; Kim et al., 2019; Hoffmann et al., 2026), which are too few for a verdict. Two of the five are photoemission values that their authors think 0.3 and 0.4 eV too small, and two more junctions were left out since laboratories disagree. Its mean error was 0.58 eV in a value, more than the measured values' mean size of 0.34 eV, and 0.43 eV in a change between two junctions, which beats predicting no change (0.73 eV) only through one of the five. Two barriers calculated as 1.1 eV were measured as 0.16 and 0.30 eV, and one calculated as −0.54 eV as 0.15 eV. HSE06, which hadn't been chosen beforehand, did better on the same five, with 0.37 eV in a value and 0.16 eV in a change. The barrier for electrons did worse than predicting no change, with a mean error of 1.2 eV on six junctions, whose values were derived from valence offsets and gaps, or from tunnelling fits that their authors call underestimates (Kim et al., 2017 and 2019; Cho et al., 2021). Alloys and the gaps are unchecked.", "properties": {"barrier for holes": {"bar": "missed, with too few cases, an error in a change of 0.43 eV, against a bar of 0.35 and 0.73 for predicting no change, and an error in a value of 0.58 eV, against a bar of 0.17", "least_change_taken_as_resolved": "0.75 eV"}}, "failed": {"barrier for electrons": "an error in a change of 0.83 eV, against a bar of 0.13 and 0.27 for predicting no change"}}, "warnings": "An alloy is one small ordered cell, the interfaces are undoped, and the atoms don't vibrate. Whether a layer could be grown, or would relax its strain, separate or take another structure, is untested. Each bulk layer keeps a centre of inversion, so a ferroelectric is calculated unpolarised. The superlattice's free planes can polarise. In five junctions with a titanate, barring their moves in the plane changed the r²SCAN line-up by up to 0.05 eV. Relaxed in the DFT code's r²SCAN, eleven alloys' lattice constants lay from 0.1% below to 0.8% above the interpolated ones, so an alloy's strains can be out by that much. Two B cations in equal amounts are in rock-salt order, whose gap may be far from a random alloy's. The layers share an AO plane at one interface and a BO₂ plane at the other, and the barriers are the mean of the two. Those planes leave no charge even where the cations' valences differ, so any electron gas is left out.", "definitions": "The barrier for electrons is the second layer's conduction edge less the first's, and that for holes is the first's valence edge less the second's. Of the four methods, the last is the result, and the only one that the check against measurements speaks of. The substrate only sets the lattice in the plane. Strain is positive under tension, against a lattice that in an alloy is interpolated linearly between calculated ones.", "barriers_from_the_first_layer_into_the_second_eV": {"r²SCAN": {"electrons": -0.835, "holes": -0.381}, "HSE06": {"electrons": -1.342, "holes": -0.626}, "dielectric-dependent hybrid": {"electrons": -1.424, "holes": -0.808}, "that hybrid with spin–orbit coupling": {"electrons": -1.79, "holes": -0.784}}, "calculated_alignment": "straddling (type I)", "layers": [{"material": "LaScO₃", "is_an_ordered_model_of_an_alloy": false, "strains_along_the_cell_vectors_in_the_plane_percent": [1.69, 1.69], "principal_strains_in_the_plane_percent": [1.69, 1.69], "strain_along_the_growth_percent": -1.42, "mean_bonds_A": {"Sc–O": 2.121}, "mean_B_O_B_angles_degrees": {"in the plane": 149.7, "across the plane": 145.4}, "electronic_permittivity_r2scan": 4.63, "share_of_exact_exchange": 0.216, "orbitals_of_the_edges_r2scan": {"valence": {"O 2p": 0.976, "La 5p": 0.006, "La 5d": 0.01}, "conduction": {"O 2p": 0.02, "Sc 3d": 0.629, "La 5d": 0.094, "La 4f": 0.256}}, "gap_eV": {"r²SCAN": 4.344, "HSE06": 5.675, "dielectric-dependent hybrid": 6.072, "that hybrid with spin–orbit coupling": 6.064}, "structure_before_relaxing_A": {"symbols": ["O", "O", "O", "O", "O", "O", "O", "O", "O", "O", "O", "O", "Sc", "Sc", "Sc", "Sc", "La", "La", "La", "La"], "cell": [[5.83, 0.0, 0.0], [0.0, 5.83, 0.0], [0.0, 0.0, 8.025798]], "positions": [[1.31175, 1.60325, -0.200662], [4.22675, 1.31175, 0.200662], [1.60325, 4.51825, -0.200662], [4.51825, 4.22675, 0.200662], [0.291475, 0.0, 2.006449], [2.623525, 2.915, 2.006449], [1.31175, 1.60325, 4.213561], [4.22675, 1.31175, 3.812237], [1.60325, 4.51825, 4.213561], [4.51825, 4.22675, 3.812237], [-0.291475, 0.0, 6.019348], [3.206475, 2.915, 6.019348], [0.0, 0.0, 0.0], [2.915, 2.915, 0.0], [0.0, 0.0, 4.012899], [2.915, 2.915, 4.012899], [2.915, 0.0, 2.006449], [0.0, 2.915, 2.006449], [2.915, 0.0, 6.019348], [0.0, 2.915, 6.019348]]}, "structure_after_relaxing_A": {"symbols": ["O", "O", "O", "O", "O", "O", "O", "O", "O", "O", "O", "O", "Sc", "Sc", "Sc", "Sc", "La", "La", "La", "La"], "cell": [[5.83, 0.0, 0.0], [0.0, 5.83, 0.0], [0.0, 0.0, 7.992283]], "positions": [[1.20135, 1.724499, 7.575145], [4.11635, 1.190501, 0.417138], [1.71365, 4.639499, 7.575145], [4.62865, 4.105501, 0.417138], [0.5887, 0.199867, 1.998071], [2.3263, 3.114867, 1.998071], [1.20135, 1.724499, 4.413279], [4.11635, 1.190501, 3.579004], [1.71365, 4.639499, 4.413279], [4.62865, 4.105501, 3.579004], [5.2413, -0.199867, 5.994212], [3.5037, 2.715133, 5.994212], [0.0, 0.0, -0.0], [2.915, 2.915, -0.0], [-0.0, 0.0, 3.996141], [2.915, 2.915, 3.996141], [2.962871, -0.245159, 1.998071], [-0.047871, 2.669841, 1.998071], [2.867129, 0.245159, 5.994212], [0.047871, 3.160159, 5.994212]]}}, {"material": "PbZr₀.₅Hf₀.₅O₃", "is_an_ordered_model_of_an_alloy": true, "strains_along_the_cell_vectors_in_the_plane_percent": [0.0, 0.0], "principal_strains_in_the_plane_percent": [0.0, 0.0], "strain_along_the_growth_percent": -0.08, "mean_bonds_A": {"Zr–O": 2.106, "Hf–O": 2.09}, "mean_B_O_B_angles_degrees": {"in the plane": 158.4, "across the plane": 158.2}, "electronic_permittivity_r2scan": 5.85, "share_of_exact_exchange": 0.171, "orbitals_of_the_edges_r2scan": {"valence": {"O 2p": 0.765, "Pb 6s": 0.225}, "conduction": {"O 2s": 0.144, "O 2p": 0.063, "Zr 4s": 0.006, "Zr 5s": 0.006, "Zr 4d": 0.062, "Hf 5d": 0.048, "Pb 6p": 0.664}}, "gap_eV": {"r²SCAN": 3.129, "HSE06": 3.707, "dielectric-dependent hybrid": 3.841, "that hybrid with spin–orbit coupling": 3.49}, "structure_before_relaxing_A": {"symbols": ["O", "O", "O", "O", "O", "O", "O", "O", "O", "O", "O", "O", "Zr", "Hf", "Hf", "Zr", "Pb", "Pb", "Pb", "Pb"], "cell": [[5.83, 0.0, 0.0], [0.0, 5.83, 0.0], [0.0, 0.0, 8.244]], "positions": [[1.31175, 1.60325, -0.206122], [4.22675, 1.31175, 0.206122], [1.60325, 4.51825, -0.206122], [4.51825, 4.22675, 0.206122], [0.291469, 0.0, 2.061], [2.623531, 2.915, 2.061], [1.31175, 1.60325, 4.328122], [4.22675, 1.31175, 3.915878], [1.60325, 4.51825, 4.328122], [4.51825, 4.22675, 3.915878], [-0.291469, 0.0, 6.183], [3.206469, 2.915, 6.183], [0.0, 0.0, 0.0], [2.915, 2.915, 0.0], [0.0, 0.0, 4.122], [2.915, 2.915, 4.122], [2.915, 0.0, 2.061], [0.0, 2.915, 2.061], [2.915, 0.0, 6.183], [0.0, 2.915, 6.183]]}, "structure_after_relaxing_A": {"symbols": ["O", "O", "O", "O", "O", "O", "O", "O", "O", "O", "O", "O", "Zr", "Hf", "Hf", "Zr", "Pb", "Pb", "Pb", "Pb"], "cell": [[5.83, 0.0, 0.0], [0.0, 5.83, 0.0], [-0.003056, 0.0, 8.23751]], "positions": [[1.279328, 1.642627, 7.937751], [4.182675, 1.280948, 0.297197], [1.644269, 4.549052, 7.940313], [4.547616, 4.187373, 0.299759], [0.393446, 0.041974, 2.06727], [2.520026, 2.956974, 2.051485], [1.266147, 1.634052, 4.415952], [4.195856, 1.272373, 3.818996], [1.631088, 4.557627, 4.418514], [4.560797, 4.195948, 3.821558], [5.433498, -0.041974, 6.17024], [3.306918, 2.873026, 6.186025], [-0.0, -0.0, -0.0], [2.915, 2.915, 0.0], [-0.001528, -0.0, 4.118755], [2.913472, 2.915, 4.118755], [2.954006, -0.069618, 2.056693], [-0.040534, 2.845382, 2.062062], [2.872938, 0.069618, 6.180816], [0.037478, 2.984618, 6.175448]]}}], "superlattice": {"thicknesses_A": {"LaScO₃": 22.0, "PbZr₀.₅Hf₀.₅O₃": 26.8}, "atoms_held": [1, 3, 6, 8, 11, 14, 17, 20, 23, 26, 29, 31, 34, 36, 39, 42, 45, 48, 51, 53, 56, 59, 63, 66, 70, 73, 76, 79, 82, 85, 89, 92, 95, 98, 102, 105, 108, 111, 115, 118], "structure_before_relaxing_A": {"symbols": ["O", "O", "O", "O", "O", "O", "O", "O", "O", "O", "O", "O", "O", "O", "O", "O", "O", "O", "O", "O", "O", "O", "O", "O", "O", "O", "O", "O", "O", "O", "O", "O", "O", "Sc", "Sc", "Sc", "Sc", "Sc", "Sc", "Sc", "Sc", "Sc", "Sc", "Sc", "La", "La", "La", "La", "La", "La", "La", "La", "La", "La", "La", "O", "O", "O", "O", "O", "O", "O", "O", "O", "O", "O", "O", "O", "O", "O", "O", "O", "O", "O", "O", "O", "O", "O", "O", "O", "O", "O", "O", "O", "O", "O", "O", "O", "O", "O", "O", "O", "O", "O", "Zr", "Zr", "Zr", "Hf", "Hf", "Hf", "Hf", "Hf", "Hf", "Hf", "Zr", "Zr", "Zr", "Pb", "Pb", "Pb", "Pb", "Pb", "Pb", "Pb", "Pb", "Pb", "Pb", "Pb", "Pb", "Pb"], "cell": [[5.83, 0.0, 0.0], [0.0, 5.83, 0.0], [-0.009932, 0.0, 48.750686]], "positions": [[1.191418, 1.724499, 48.333548], [1.20135, 1.724499, 7.575145], [1.20135, 1.724499, 15.567428], [4.11635, 1.190501, 8.409421], [4.11635, 1.190501, 16.401704], [1.703718, 4.639499, 48.333548], [1.71365, 4.639499, 7.575145], [1.71365, 4.639499, 15.567428], [4.62865, 4.105501, 8.409421], [4.62865, 4.105501, 16.401704], [0.5887, 0.199867, 1.998071], [0.5887, 0.199867, 9.990354], [0.5887, 0.199867, 17.982637], [2.3263, 3.114867, 1.998071], [2.3263, 3.114867, 9.990354], [2.3263, 3.114867, 17.982637], [1.20135, 1.724499, 4.413279], [1.20135, 1.724499, 12.405562], [1.20135, 1.724499, 20.397845], [4.11635, 1.190501, 3.579004], [4.11635, 1.190501, 11.571287], [4.11635, 1.190501, 19.56357], [1.71365, 4.639499, 4.413279], [1.71365, 4.639499, 12.405562], [1.71365, 4.639499, 20.397845], [4.62865, 4.105501, 3.579004], [4.62865, 4.105501, 11.571287], [4.62865, 4.105501, 19.56357], [5.2413, 5.630133, 5.994212], [5.2413, 5.630133, 13.986495], [3.5037, 2.715133, 5.994212], [3.5037, 2.715133, 13.986495], [3.5037, 2.715133, 21.978778], [0.0, 0.0, 0.0], [0.0, 0.0, 7.992283], [0.0, 0.0, 15.984566], [2.915, 2.915, 7.992283], [2.915, 2.915, 15.984566], [0.0, 0.0, 3.996141], [0.0, 0.0, 11.988424], [0.0, 0.0, 19.980707], [2.915, 2.915, 3.996141], [2.915, 2.915, 11.988424], [2.915, 2.915, 19.980707], [2.962871, 5.584841, 1.998071], [2.962871, 5.584841, 9.990354], [2.962871, 5.584841, 17.982637], [5.782129, 2.669841, 1.998071], [5.782129, 2.669841, 9.990354], [5.782129, 2.669841, 17.982637], [2.867129, 0.245159, 5.994212], [2.867129, 0.245159, 13.986495], [0.047871, 3.160159, 5.994212], [0.047871, 3.160159, 13.986495], [0.047871, 3.160159, 21.978778], [1.28162, 1.642627, 23.738397], [1.278564, 1.642627, 31.975907], [1.275508, 1.642627, 40.213417], [4.181911, 1.280948, 24.335353], [4.178855, 1.280948, 32.572863], [4.175799, 1.280948, 40.810373], [4.182675, 1.280948, 0.297197], [1.646561, 4.549052, 23.740959], [1.643505, 4.549052, 31.978469], [1.640449, 4.549052, 40.215979], [4.546852, 4.187373, 24.337915], [4.543796, 4.187373, 32.575425], [4.54074, 4.187373, 40.812935], [4.547616, 4.187373, 0.299759], [0.392682, 0.041974, 26.105426], [0.389626, 0.041974, 34.342936], [0.38657, 0.041974, 42.580446], [2.519262, 2.956974, 26.089641], [2.516206, 2.956974, 34.327151], [2.51315, 2.956974, 42.564661], [1.265383, 1.634052, 28.454108], [1.262327, 1.634052, 36.691618], [1.259271, 1.634052, 44.929128], [4.195092, 1.272373, 27.857152], [4.192036, 1.272373, 36.094662], [4.18898, 1.272373, 44.332172], [1.630324, 4.557627, 28.45667], [1.627268, 4.557627, 36.69418], [1.624212, 4.557627, 44.93169], [4.560033, 4.195948, 27.859714], [4.556977, 4.195948, 36.097224], [4.553921, 4.195948, 44.334734], [5.43579, 5.788026, 21.970886], [5.432734, 5.788026, 30.208396], [5.429678, 5.788026, 38.445906], [5.426622, 5.788026, 46.683416], [3.306154, 2.873026, 30.224181], [3.303098, 2.873026, 38.461691], [3.300042, 2.873026, 46.699201], [-0.000764, 0.0, 24.038156], [-0.00382, 0.0, 32.275666], [-0.006876, 0.0, 40.513176], [2.914236, 2.915, 24.038156], [2.91118, 2.915, 32.275666], [2.908124, 2.915, 40.513176], [2.915, 2.915, 0.0], [-0.002292, 0.0, 28.156911], [-0.005348, 0.0, 36.394421], [-0.008404, 0.0, 44.631931], [2.912708, 2.915, 28.156911], [2.909652, 2.915, 36.394421], [2.906596, 2.915, 44.631931], [2.953242, 5.760382, 26.094849], [2.950186, 5.760382, 34.332359], [2.94713, 5.760382, 42.569869], [5.788702, 2.845382, 26.100218], [5.785646, 2.845382, 34.337728], [5.78259, 2.845382, 42.575238], [2.87523, 0.069618, 21.981462], [2.872174, 0.069618, 30.218972], [2.869118, 0.069618, 38.456482], [2.866062, 0.069618, 46.693992], [0.036714, 2.984618, 30.213604], [0.033658, 2.984618, 38.451114], [0.030602, 2.984618, 46.688624]]}, "structure_after_relaxing_A": {"symbols": ["O", "O", "O", "O", "O", "O", "O", "O", "O", "O", "O", "O", "O", "O", "O", "O", "O", "O", "O", "O", "O", "O", "O", "O", "O", "O", "O", "O", "O", "O", "O", "O", "O", "Sc", "Sc", "Sc", "Sc", "Sc", "Sc", "Sc", "Sc", "Sc", "Sc", "Sc", "La", "La", "La", "La", "La", "La", "La", "La", "La", "La", "La", "O", "O", "O", "O", "O", "O", "O", "O", "O", "O", "O", "O", "O", "O", "O", "O", "O", "O", "O", "O", "O", "O", "O", "O", "O", "O", "O", "O", "O", "O", "O", "O", "O", "O", "O", "O", "O", "O", "O", "Zr", "Zr", "Zr", "Hf", "Hf", "Hf", "Hf", "Hf", "Hf", "Hf", "Zr", "Zr", "Zr", "Pb", "Pb", "Pb", "Pb", "Pb", "Pb", "Pb", "Pb", "Pb", "Pb", "Pb", "Pb", "Pb"], "cell": [[5.83, 0.0, 0.0], [0.0, 5.83, 0.0], [-0.009932, 0.0, 48.750686]], "positions": [[1.175168, 1.772106, 48.515548], [1.20135, 1.724499, 7.575145], [1.196233, 1.727602, 15.564289], [4.11635, 1.190501, 8.409421], [4.104959, 1.180324, 16.392458], [1.729269, 4.646053, 48.527801], [1.71365, 4.639499, 7.575145], [1.713488, 4.640495, 15.572265], [4.62865, 4.105501, 8.409421], [4.625012, 4.107643, 16.40549], [0.555179, 0.191276, 2.006148], [0.5887, 0.199867, 9.990354], [0.582585, 0.199581, 17.977884], [2.365406, 3.085688, 1.996736], [2.3263, 3.114867, 9.990354], [2.343167, 3.106265, 17.980407], [1.196403, 1.734599, 4.403412], [1.20135, 1.724499, 12.405562], [1.108054, 1.797933, 20.318751], [4.109358, 1.189822, 3.591543], [4.11635, 1.190501, 11.571287], [4.12339, 1.219421, 19.541322], [1.725708, 4.648266, 4.39152], [1.71365, 4.639499, 12.405562], [1.652656, 4.592998, 20.317717], [4.632411, 4.099205, 3.597824], [4.62865, 4.105501, 11.571287], [4.610608, 4.120158, 19.60407], [5.242704, 5.629144, 5.996721], [5.2413, 5.630133, 13.986495], [3.502943, 2.714424, 5.997932], [3.5037, 2.715133, 13.986495], [3.442354, 2.945949, 22.027543], [0.011968, -0.014909, -0.029206], [0.0, 0.0, 7.992283], [-0.005582, 0.00496, 15.984084], [2.915, 2.915, 7.992283], [2.916758, 2.908438, 15.984721], [-0.00854, 0.000327, 3.99447], [0.0, 0.0, 11.988424], [-0.008624, 0.022452, 19.965461], [2.926716, 2.916253, 4.012388], [2.915, 2.915, 11.988424], [2.892529, 2.865297, 19.981739], [2.938567, 5.594951, 2.006545], [2.962871, 5.584841, 9.990354], [2.956108, 5.566754, 17.98166], [5.787438, 2.670596, 1.998813], [5.782129, 2.669841, 9.990354], [5.787194, 2.685277, 17.995867], [2.868775, 0.243833, 5.996294], [2.867129, 0.245159, 13.986495], [0.047837, 3.160708, 5.995308], [0.047871, 3.160159, 13.986495], [0.02071, 3.175177, 21.915932], [1.220027, 1.703724, 23.664777], [1.278564, 1.642627, 31.975907], [1.279236, 1.638901, 40.226562], [4.170943, 1.296505, 24.366844], [4.178855, 1.280948, 32.572863], [4.169016, 1.276724, 40.791578], [4.16185, 1.301438, 0.445679], [1.559887, 4.490597, 23.653516], [1.643505, 4.549052, 31.978469], [1.64248, 4.550249, 40.204957], [4.53556, 4.193494, 24.335655], [4.543796, 4.187373, 32.575425], [4.538528, 4.186501, 40.791405], [4.533355, 4.182769, 0.462393], [0.39914, -0.115526, 26.103181], [0.389626, 0.041974, 34.342936], [0.381296, -0.122465, 42.580013], [2.532742, 3.048455, 26.086133], [2.516206, 2.956974, 34.327151], [2.541269, 3.057557, 42.5621], [1.286259, 1.615827, 28.444239], [1.262327, 1.634052, 36.691618], [1.255142, 1.642551, 44.894902], [4.20293, 1.284103, 27.873871], [4.192036, 1.272373, 36.094662], [4.205263, 1.297044, 44.358862], [1.611182, 4.542551, 28.473415], [1.627268, 4.557627, 36.69418], [1.618452, 4.550204, 44.92899], [4.527419, 4.231223, 27.848365], [4.556977, 4.195948, 36.097224], [4.527118, 4.218644, 44.322179], [5.39579, 5.64769, 22.024348], [5.446043, 5.729407, 30.206071], [5.429678, 5.788026, 38.445906], [5.446378, 5.697165, 46.680162], [3.309187, 2.959492, 30.223827], [3.303098, 2.873026, 38.461691], [3.28916, 3.058152, 46.702782], [-0.017764, 0.07424, 24.040498], [-0.00382, 0.0, 32.275666], [-0.016044, 0.027654, 40.515499], [2.904842, 2.906242, 24.022649], [2.91118, 2.915, 32.275666], [2.908995, 2.903658, 40.502279], [2.898096, 2.87283, -0.028205], [0.000191, 0.032122, 28.157299], [-0.005348, 0.0, 36.394421], [-0.020333, 0.028478, 44.653117], [2.905595, 2.893672, 28.15681], [2.909652, 2.915, 36.394421], [2.904971, 2.870307, 44.615389], [2.970669, 5.69585, 26.129771], [2.950186, 5.760382, 34.332359], [2.907886, 5.663102, 42.566557], [5.774849, 3.04968, 26.087818], [5.785646, 2.845382, 34.337728], [5.771454, 3.025832, 42.580292], [2.849873, 0.006542, 21.901225], [2.864646, -0.014977, 30.215339], [2.869118, 0.069618, 38.456482], [2.871057, -0.145016, 46.685237], [0.028266, 3.034192, 30.222057], [0.033658, 2.984618, 38.451114], [0.037234, 3.034934, 46.673096]]}}, "run_times": ["r²SCAN relaxation of a strained layer in the DFT code, 4 runs (20 atoms): 33 to 257 s each on 16 vCPUs (AMD EPYC, Intel Xeon).", "r²SCAN bands and permittivity of a strained layer in the DFT code, 2 runs (20 atoms): 106 to 176 s each on 16 vCPUs (AMD EPYC, Intel Xeon).", "r²SCAN, HSE06, dielectric-dependent hybrid and spin–orbit levels of a strained layer in the DFT code, 2 runs (20 atoms): 199 to 245 s each on 16 vCPUs (AMD EPYC).", "r²SCAN relaxation of the superlattice (120 atoms): 292 s on 16 vCPUs (AMD EPYC)."]}